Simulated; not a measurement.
{"formula": "Ag8SnSe6", "space_group": "Pmn2_1", "property": "a calculation that gave no result", "of": "the gap in a hybrid whose exact exchange follows the crystal's screening at every distance", "method": {"name": "a range-separated dielectric-dependent hybrid, starting from the crystal as relaxed in r²SCAN", "program": "dft", "in_general": "DD-RSH-CAM (Chen et al., 2018, Phys. Rev. Materials 2, 073803) has full exact exchange at short range, and at long range a share 1/ε∞, by r²SCAN. Elements beyond Ni bring spin–orbit coupling, except beside some lanthanides. Zero-point motion is omitted. On 37 semiconductors without O or Cu, at measured cells, its mean error was 0.16 eV, and plain HSE06's 0.22. Many oxides' gaps are 0.5 to 1 eV too wide. The DFT code gives the permittivity, the screening and the levels. Our own scripts fit the range, and find the band edges, taking levels between the k-mesh's points from a like hybrid of shorter range."}, "notes": ["Its times may leave out other runs that it had begun."], "structure": {"cell": {"a": 8.057, "b": 7.843, "c": 11.028}, "sites": [["Ag", "2a", 0, 0.1224, 0], ["Ag", "2a", 0, 0.2096, 0.4288], ["Ag", "4b", 0.2181, 0.6663, 0.0978], ["Ag", "4b", 0.212, 0.612, 0.8244], ["Ag", "4b", 0.1921, 0.0338, 0.2226], ["Sn", "2a", 0, 0.7486, 0.475], ["Se", "2a", 0, 0.3128, 0.2031], ["Se", "2a", 0, 0.5007, 0.6225], ["Se", "2a", 0, 0.7915, 0.9561], ["Se", "2a", 0, 1.0051, 0.613], ["Se", "4b", 0.2405, 0.2538, 0.8479]], "relaxed_in": "r²SCAN", "starting_structure": "a measured one from the Crystallography Open Database"}, "notes_on_the_results": {"notes": ["It was stopped before it finished."]}, "run_times": {"this_calculation": ["r²SCAN DFPT permittivity and Born charges with their ground state (30 atoms, 72 k-points, further k-points of its own for the field's response): 7.5 min on 16 vCPUs (AMD EPYC).", "RPA@r²SCAN dielectric matrix at one q-point with its ground state (30 atoms, 1 k-point, 2,907 empty bands, 100 eV screening cutoff): 1.7 min on 16 vCPUs (AMD EPYC).", "DD-RSH-CAM single point, 2 runs (30 atoms, 24 k-points): 7.5 to 12 min each on 32 vCPUs (AMD EPYC).", "DD-RSH-CAM's screened stand-in single point with band energies, unfinished, 2 runs (30 atoms, 24 k-points, bands at 5 k-points): 20 h each on 32 vCPUs (AMD EPYC).", "Together these used 1293 vCPU-hours."]}}